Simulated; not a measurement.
{"formula": "U2Co3Al", "space_group": "P6_3/mmc", "property": "Bader charges", "method": {"name": "r²SCAN, with Bader's analysis of the density", "program": "our DFT code", "known_error": "In our tests on over 100 crystals, our DFT code's and VASP's mean charges of an element differed by 0.01 e in the median, and by about 0.3 e at most, in perchlorates, where our DFT code's match a calculation with all the electrons."}, "notes": ["A Bader charge is not an oxidation state: in a salt it's usually smaller, and in an alloy it also counts how the atoms share the space.", "Our own script averages the atoms' charges, and gives any maximum of the density on a bond between two like atoms of a non-metal or metalloid to those atoms.", "Electrons between the atoms, as in an electride, count as an atom's unless the density has a maximum there.", "The values leave out spin–orbit coupling.", "The remaining notes are on the crystal's structure and ground state.", "r²SCAN puts the magnetic metals Cr, Fe and Co too low in energy beside many of their compounds, so one that has been made can seem unstable, most of all where that element is among its competing phases.", "A partly filled 5f shell has several states in r²SCAN, and a calculation can end in one that is up to 0.1 eV per atom above the lowest, with another gap and another ranking of the magnetic orders. In our tests, r²SCAN's volumes for metals with moments on uranium ran from 4% too small to 7% too large.", "DFT can miss strong correlation in the 5f bands of uranium, so the real states at the Fermi level may be quite different.", "r²SCAN can give a metal moments that are too large, or that the real one lacks, and can choose the wrong order."], "caution": "The crystal's structure or ground state is in some doubt; see the notes after the results.", "structure": {"cell": {"a": 5.203, "c": 7.462}, "sites": [["U", "4f", "1/3", "2/3", 0.073], ["Co", "6h", 0.828, 0.656, 0.25], ["Al", "2a", 0, 0, 0]], "relaxed_in": "r²SCAN", "starting_structure": "a calculated one from the Materials Project"}, "values": {"mean_charges_e": {"U": 0.81, "Co": -1.07, "Al": 1.61}, "mean_basin_volumes_Å3": {"U": 18.7, "Co": 14.5, "Al": 6.6}}, "ground_state": {"method": "r²SCAN", "program": "our DFT code", "energy_above_hull_meV_per_atom": 51, "magnetic_order": "antiferromagnetic"}, "notes_on_the_results": {"notes": ["The remaining notes are on the crystal's structure and ground state.", "The ground state's moments on uranium are the spins alone, without the orbital moments that spin–orbit coupling brings. The real moments on uranium, and their order, may be quite different, and in many such metals they vanish."]}, "run_times": {"this_property": ["Our DFT code, r²SCAN single point with Bader charges (24 atoms, 350 k-points, spin-polarised): 8.3 min on 16 vCPUs (AMD EPYC)."]}}